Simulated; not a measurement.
{"series": "on Si(100)-(2×1), with one OH and one H on each dimer, and every OH on the same side of the row: Ta(NMe₂)₅ loses one NMe₂ after another, the first as it arrives from the gas", "what_changes": "the number of ligands already lost", "about": "These values are gathered from the members' own records, and the series may have further members that aren't given here. A pair of members is compared in the methods that have both. The methods disagree on it if two put it in opposite orders, each by more than any stated margin, and it's otherwise too close to tell if one is within that margin. Signs are counted likewise. A percentage is null where the mean size is within the margin. Agreement between methods doesn't show that they're right.", "quantities": [{"quantity": "the barrier from the lowest earlier minimum on the surface to the saddle, in eV", "methods_and_checks": ["Plane-wave PAW DFT on slabs in VASP 6.6.1, with no zero-point terms. A learned potential proposed the structures, r²SCAN+rVV10 converged them, and any other method is a single point on those. This sort of step missed our check against measurements. Against 4 measured apparent activation energies, of silanes with silica's OH and of water with Al–CH₃, with zero-point terms added, r²SCAN+rVV10 was off by 0.27 eV on average (31% of their mean size), and too low in 2. On the same structures the error was 0.26 eV (30%) in HSE06-D3(BJ), 0.28 eV (33%) in rev-vdW-DF2, 0.48 eV (56%) in RPBE. Of 5 differences over 0.3 eV between those cases, r²SCAN+rVV10 had the right sign in 3, and was off by 0.45 eV (55%) on average. One reference was measured in supercritical CO₂, and one is our slope through two measured rates. No barrier of a metal precursor, or on a nitride, was checked. As a rough test of energies, one molecule's ligand exchanges in r²SCAN+rVV10 released this share of a whole cycle's measured heat, which includes the film's condensation: 72% for Al₂O₃. These checks, and any counts of repeated searches, are from calculations in our DFT code, another code. On our DFT code's structures for 81 cases, VASP's barriers and energies differed from that code's by a mean 0.016 eV in r²SCAN+rVV10 (1.4% of their mean size), by 0.009 eV or less in HSE06-D3(BJ) and RPBE (under 1%), and by 0.031 eV in rev-vdW-DF2 (3%). In the 38 quickest of 64 cases that were repeated whole, r²SCAN+rVV10's values differed by a median 0.013 eV (1%). But three of those searches ended with another path or site, and had values up to fourfold, or 1.5 eV, apart. RPBE has no dispersion term, so can put a state that dispersion binds, as it does a large adsorbed molecule, far too high. The methods' agreement is therefore also counted without it. A value “on a cluster” is a hybrid's on the slab, corrected to the named method on a cluster that is cut from it, and so isn't independent of that hybrid's."], "members": [{"member": "0", "r²SCAN+rVV10": 0.05, "HSE06-D3(BJ)": 0.05, "rev-vdW-DF2": 0.03, "RPBE": 0.13, "ωB97M-V on a cluster": 0.1}, {"member": "1", "note": "Its own record lists a doubt. Its step draws two distant sites together, and its energies may be far lower at a closer pair.", "r²SCAN+rVV10": 0.4, "HSE06-D3(BJ)": 0.43, "rev-vdW-DF2": 0.35, "RPBE": 0.33, "ωB97M-V on a cluster": 0.37}], "agreement": {"margin": 0.03, "all methods but RPBE and ωB97M-V on a cluster": {"on_each_member's_sign": {"agree": 1, "disagree": 0, "too_close_to_tell": 1}, "on_each_pair's_order": {"agree": 1, "disagree": 0}}, "all methods": {"on_each_member's_sign": {"agree": 1, "disagree": 0, "too_close_to_tell": 1}, "on_each_pair's_order": {"agree": 1, "disagree": 0}}, "HSE06-D3(BJ) against r²SCAN+rVV10": {"on_each_member's_sign": {"agree": 2, "disagree": 0}, "on_each_pair's_order": {"agree": 1, "disagree": 0}, "mean_difference": 0.015, "mean_absolute_difference_as_percent_of_the_mean_size": 6.7, "mean_absolute_difference_in_changes_between_members_as_percent_of_their_mean_size": 8.6}, "rev-vdW-DF2 against r²SCAN+rVV10": {"on_each_member's_sign": {"agree": 1, "disagree": 0, "too_close_to_tell": 1}, "on_each_pair's_order": {"agree": 1, "disagree": 0}, "mean_difference": -0.035, "mean_absolute_difference_as_percent_of_the_mean_size": 15.6, "mean_absolute_difference_in_changes_between_members_as_percent_of_their_mean_size": 8.6}, "RPBE against r²SCAN+rVV10": {"on_each_member's_sign": {"agree": 2, "disagree": 0}, "on_each_pair's_order": {"agree": 1, "disagree": 0}, "mean_difference": 0.005, "mean_absolute_difference_as_percent_of_the_mean_size": 33.3, "mean_absolute_difference_in_changes_between_members_as_percent_of_their_mean_size": 42.9}, "ωB97M-V on a cluster against r²SCAN+rVV10": {"on_each_member's_sign": {"agree": 2, "disagree": 0}, "on_each_pair's_order": {"agree": 1, "disagree": 0}, "mean_difference": 0.01, "mean_absolute_difference_as_percent_of_the_mean_size": 17.8, "mean_absolute_difference_in_changes_between_members_as_percent_of_their_mean_size": 22.9}}}, {"quantity": "the largest rise on the whole way from the reactants to the products, any desorption included, in eV", "methods_and_checks": ["Plane-wave PAW DFT on slabs in VASP 6.6.1, with no zero-point terms. A learned potential proposed the structures, r²SCAN+rVV10 converged them, and any other method is a single point on those. This sort of step missed our check against measurements. Against 4 measured apparent activation energies, of silanes with silica's OH and of water with Al–CH₃, with zero-point terms added, r²SCAN+rVV10 was off by 0.27 eV on average (31% of their mean size), and too low in 2. On the same structures the error was 0.26 eV (30%) in HSE06-D3(BJ), 0.28 eV (33%) in rev-vdW-DF2, 0.48 eV (56%) in RPBE. Of 5 differences over 0.3 eV between those cases, r²SCAN+rVV10 had the right sign in 3, and was off by 0.45 eV (55%) on average. One reference was measured in supercritical CO₂, and one is our slope through two measured rates. No barrier of a metal precursor, or on a nitride, was checked. As a rough test of energies, one molecule's ligand exchanges in r²SCAN+rVV10 released this share of a whole cycle's measured heat, which includes the film's condensation: 72% for Al₂O₃. These checks, and any counts of repeated searches, are from calculations in our DFT code, another code. On our DFT code's structures for 81 cases, VASP's barriers and energies differed from that code's by a mean 0.016 eV in r²SCAN+rVV10 (1.4% of their mean size), by 0.009 eV or less in HSE06-D3(BJ) and RPBE (under 1%), and by 0.031 eV in rev-vdW-DF2 (3%). In the 38 quickest of 64 cases that were repeated whole, r²SCAN+rVV10's values differed by a median 0.013 eV (1%). But three of those searches ended with another path or site, and had values up to fourfold, or 1.5 eV, apart. RPBE has no dispersion term, so can put a state that dispersion binds, as it does a large adsorbed molecule, far too high. The methods' agreement is therefore also counted without it. A value “on a cluster” is a hybrid's on the slab, corrected to the named method on a cluster that is cut from it, and so isn't independent of that hybrid's."], "members": [{"member": "0", "r²SCAN+rVV10": 1.04, "HSE06-D3(BJ)": 0.85, "rev-vdW-DF2": 0.93, "RPBE": 1.49, "ωB97M-V on a cluster": 1.02}, {"member": "1", "note": "Its own record lists a doubt. Its step draws two distant sites together, and its energies may be far lower at a closer pair.", "r²SCAN+rVV10": 0.56, "HSE06-D3(BJ)": 0.43, "rev-vdW-DF2": 0.47, "RPBE": 0.33, "ωB97M-V on a cluster": 0.47}], "agreement": {"margin": 0.03, "all methods but RPBE and ωB97M-V on a cluster": {"on_each_member's_sign": {"agree": 2, "disagree": 0}, "on_each_pair's_order": {"agree": 1, "disagree": 0}}, "all methods": {"on_each_member's_sign": {"agree": 2, "disagree": 0}, "on_each_pair's_order": {"agree": 1, "disagree": 0}}, "HSE06-D3(BJ) against r²SCAN+rVV10": {"on_each_member's_sign": {"agree": 2, "disagree": 0}, "on_each_pair's_order": {"agree": 1, "disagree": 0}, "mean_difference": -0.16, "mean_absolute_difference_as_percent_of_the_mean_size": 20.0, "mean_absolute_difference_in_changes_between_members_as_percent_of_their_mean_size": 12.5}, "rev-vdW-DF2 against r²SCAN+rVV10": {"on_each_member's_sign": {"agree": 2, "disagree": 0}, "on_each_pair's_order": {"agree": 1, "disagree": 0}, "mean_difference": -0.1, "mean_absolute_difference_as_percent_of_the_mean_size": 12.5, "mean_absolute_difference_in_changes_between_members_as_percent_of_their_mean_size": 4.2}, "RPBE against r²SCAN+rVV10": {"on_each_member's_sign": {"agree": 2, "disagree": 0}, "on_each_pair's_order": {"agree": 1, "disagree": 0}, "mean_difference": 0.11, "mean_absolute_difference_as_percent_of_the_mean_size": 42.5, "mean_absolute_difference_in_changes_between_members_as_percent_of_their_mean_size": 141.7}, "ωB97M-V on a cluster against r²SCAN+rVV10": {"on_each_member's_sign": {"agree": 2, "disagree": 0}, "on_each_pair's_order": {"agree": 1, "disagree": 0}, "mean_difference": -0.055, "mean_absolute_difference_as_percent_of_the_mean_size": 6.9, "mean_absolute_difference_in_changes_between_members_as_percent_of_their_mean_size": 14.6}}}, {"quantity": "the reaction energy, in eV", "methods_and_checks": ["Plane-wave PAW DFT on slabs in VASP 6.6.1, with no zero-point terms. A learned potential proposed the structures, r²SCAN+rVV10 converged them, and any other method is a single point on those. This sort of step missed our check against measurements. Against 4 measured apparent activation energies, of silanes with silica's OH and of water with Al–CH₃, with zero-point terms added, r²SCAN+rVV10 was off by 0.27 eV on average (31% of their mean size), and too low in 2. On the same structures the error was 0.26 eV (30%) in HSE06-D3(BJ), 0.28 eV (33%) in rev-vdW-DF2, 0.48 eV (56%) in RPBE. Of 5 differences over 0.3 eV between those cases, r²SCAN+rVV10 had the right sign in 3, and was off by 0.45 eV (55%) on average. One reference was measured in supercritical CO₂, and one is our slope through two measured rates. No barrier of a metal precursor, or on a nitride, was checked. As a rough test of energies, one molecule's ligand exchanges in r²SCAN+rVV10 released this share of a whole cycle's measured heat, which includes the film's condensation: 72% for Al₂O₃. These checks, and any counts of repeated searches, are from calculations in our DFT code, another code. On our DFT code's structures for 81 cases, VASP's barriers and energies differed from that code's by a mean 0.016 eV in r²SCAN+rVV10 (1.4% of their mean size), by 0.009 eV or less in HSE06-D3(BJ) and RPBE (under 1%), and by 0.031 eV in rev-vdW-DF2 (3%). In the 38 quickest of 64 cases that were repeated whole, r²SCAN+rVV10's values differed by a median 0.013 eV (1%). But three of those searches ended with another path or site, and had values up to fourfold, or 1.5 eV, apart. RPBE has no dispersion term, so can put a state that dispersion binds, as it does a large adsorbed molecule, far too high. The methods' agreement is therefore also counted without it. A value “on a cluster” is a hybrid's on the slab, corrected to the named method on a cluster that is cut from it, and so isn't independent of that hybrid's."], "members": [{"member": "0", "r²SCAN+rVV10": -1.67, "HSE06-D3(BJ)": -1.8, "rev-vdW-DF2": -1.59, "RPBE": -0.51}, {"member": "1", "note": "Its own record lists a doubt. Its step draws two distant sites together, and its energies may be far lower at a closer pair.", "r²SCAN+rVV10": 0.04, "HSE06-D3(BJ)": -0.04, "rev-vdW-DF2": 0.0, "RPBE": -1.0, "ωB97M-V on a cluster": -0.12}], "agreement": {"margin": 0.03, "all methods but RPBE and ωB97M-V on a cluster": {"on_each_member's_sign": {"agree": 1, "disagree": 1}, "on_each_pair's_order": {"agree": 1, "disagree": 0}}, "all methods": {"on_each_member's_sign": {"agree": 1, "disagree": 1}, "on_each_pair's_order": {"agree": 0, "disagree": 1}}, "HSE06-D3(BJ) against r²SCAN+rVV10": {"on_each_member's_sign": {"agree": 1, "disagree": 1}, "on_each_pair's_order": {"agree": 1, "disagree": 0}, "mean_difference": -0.105, "mean_absolute_difference_as_percent_of_the_mean_size": 12.3, "mean_absolute_difference_in_changes_between_members_as_percent_of_their_mean_size": 2.9}, "rev-vdW-DF2 against r²SCAN+rVV10": {"on_each_member's_sign": {"agree": 1, "disagree": 0, "too_close_to_tell": 1}, "on_each_pair's_order": {"agree": 1, "disagree": 0}, "mean_difference": 0.02, "mean_absolute_difference_as_percent_of_the_mean_size": 7.0, "mean_absolute_difference_in_changes_between_members_as_percent_of_their_mean_size": 7.0}, "RPBE against r²SCAN+rVV10": {"on_each_member's_sign": {"agree": 1, "disagree": 1}, "on_each_pair's_order": {"agree": 0, "disagree": 1}, "mean_difference": 0.06, "mean_absolute_difference_as_percent_of_the_mean_size": 128.7, "mean_absolute_difference_in_changes_between_members_as_percent_of_their_mean_size": 128.7}}}]}